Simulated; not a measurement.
{"formula": "La8Au2In", "space_group": "C2/m", "property": "relaxed structure and formation energy", "method": {"name": "r²SCAN", "program": "our DFT code", "known_error": "On alloys and other crystals with few anions or none in our tests, it missed measured formation enthalpies by 0.05 eV per atom and volumes by 1.5% on average. Its competing phases and elements may have used any of our builds. Put on one zero, their energies agreed within 0.13 meV per atom in nine of ten, but about one magnetic run in fifty ended in another state."}, "notes": ["A learned potential took the relaxation's first steps, and DFT finished it. No distortion of lower symmetry was looked for, except any that an order of spins or orbitals brings, so the crystal may be unstable against one.", "The values with spin–orbit coupling rest on a further run, with no atom moved and the spins started along c. All the others leave it out. In our tests on six compounds, our DFT code and VASP differed by 0.01 eV per atom on average in the coupling's effect on the formation energy.", "The hull is built from a list of measured and predicted phases of these elements, in the same method. Most of those were relaxed by a learned potential and then loosely by DFT, which in a few left the potential's cell as it was.", "In our tests the cohesive energies of 22 transition metals missed by 0.4 eV per atom on average, and a compound carries its elements' errors in proportion.", "The states at the Fermi level are averaged over about 0.1 eV.", "A label such as La1 counts that element's sites, in the structure's order.", "The formation energy is relative to double hcp La, fcc Au and tetragonal In."], "caution": "Some of these results are doubtful; see the notes after them.", "structure": {"cell": {"a": 9.228, "b": 14.529, "c": 5.669, "beta": 105.73}, "sites": [["La", "4g", 0, 0.2423, 0], ["La", "4i", 0.3912, 0, 0.1959], ["La", "8j", 0.1851, 0.1141, 0.5698], ["Au", "4h", 0, 0.3139, 0.5], ["In", "2a", 0, 0, 0]], "relaxed_in": "r²SCAN", "before_relaxation": {"source": "a calculated one from the Alexandria database", "space_group": "C2/m", "cell": {"a": 9.101, "b": 14.543, "c": 5.671, "beta": 106.41}, "sites": [["La", "4g", 0, 0.2398, 0], ["La", "4i", 0.3928, 0, 0.1893], ["La", "8j", 0.1871, 0.112, 0.5738], ["Au", "4h", 0, 0.3134, 0.5], ["In", "2a", 0, 0, 0]]}}, "values": {"formation_energy_eV_per_atom": -0.39, "energy_above_hull_meV_per_atom": 97, "cohesive_energy_eV_per_atom": 4.09, "band_gap_eV": 0.0, "states_at_fermi_level_per_eV_per_atom": 1.06, "unenhanced_sommerfeld_coefficient_mJ_per_K2_per_mol_of_atoms": 2.5, "density_g_per_cm3": 7.35, "volume_Å3_per_atom": 33.25, "magnetic_order": "ferromagnetic", "kind_of_order_is_decided_in_this_method": false, "net_moment_μB_per_formula_unit": 1.93, "formation_energy_with_spin_orbit_eV_per_atom": -0.403, "band_gap_with_spin_orbit_eV": 0.0, "states_at_fermi_level_with_spin_orbit_per_eV_per_atom": 1.05, "dimensions_of_bonding": 3, "is_polar": false, "nearest_neighbours_Å": {"La–Au": 3.02, "La–In": 3.48}, "neighbours": {"La1": "2 Au at 3.02 Å (140° apart), 1 In at 3.52 Å and 8 La at 3.72 to 4.11 Å", "La2": "2 Au at 3.22 Å, 10 La at 3.37 to 4.12 Å and 1 In at 3.48 Å", "La3": "2 Au at 3.21 and 3.34 Å, 7 La at 3.29 to 3.91 Å and 2 In at 3.62 and 3.72 Å", "Au": "8 La at 3.02 to 3.34 Å", "In": "12 La at 3.48 to 3.72 Å [cuboctahedron]"}, "lowest_mixture_of_other_formulas": [{"formula": "La2Au", "space_group": "Pnma", "share_of_atoms": 0.545, "formation_energy_eV_per_atom": -0.632, "structure_is_from": "the Materials Project"}, {"formula": "La3In", "space_group": "P6_3/mmc", "share_of_atoms": 0.364, "formation_energy_eV_per_atom": -0.392, "structure_is_by_analogy": true}, {"formula": "La", "share_of_atoms": 0.091}], "energy_above_that_mixture_meV_per_atom": 97}, "notes_on_the_results": {"notes": ["Another structure of this formula, one from Alexandria in space group C2/m too but with its atoms arranged differently, lies 68 meV per atom below the crystal. That structure has a formation energy of −0.459 eV per atom and 32.2 Å³ per atom, and is listed with 11 atoms in its primitive cell. On its own mesh of k-points, that structure's gap is zero in r²SCAN.", "The La₃In in the mixture lies 6 meV per atom below a measured form, which is in space group Pm-3m (COD 1538828).", "The magnetic order is undecided, since the lowest states are too close to rank with confidence. DFT often gives a metal weak moments that the real one lacks, so this one's may not be real."]}, "run_times": {"relaxation_and_ground_state": ["The learned potential PET-MAD, first guess at the structure, which DFT may not use (11 atoms): 18 s on 4 vCPUs (AMD EPYC).", "Our DFT code, r²SCAN single point, 2 runs (11 atoms): 39 s (96 k-points, light settings) and 60 s (24 k-points, spin-polarised) on 4 vCPUs (Intel Xeon).", "Our DFT code, r²SCAN single point, 22 runs (spin-polarised): from 14 s (11 atoms, 96 k-points, light settings) to 4.7 min (22 atoms, 144 k-points) on 16 vCPUs, summing to 37 min.", "Our DFT code, r²SCAN relaxation, 2 runs (spin-polarised): 3.4 min (11 atoms, 128 k-points, 8 steps) and 8.5 min (22 atoms, 60 k-points, 6 steps) on 16 vCPUs (Intel Xeon).", "Our DFT code, r²SCAN single point with band energies (11 atoms, 288 k-points, bands at 200 k-points, spin-polarised): 82 s on 16 vCPUs (AMD EPYC).", "Our DFT code, r²SCAN single point with density of states (11 atoms, 60 k-points, 480-point k-mesh for the density of states, spin-polarised): 23 s on 16 vCPUs (AMD EPYC).", "Our DFT code, r²SCAN+SOC single point with density of states (11 atoms, 60 k-points, 480-point k-mesh for the density of states): 1.9 min on 16 vCPUs (AMD EPYC).", "Together these used 14 vCPU-hours."]}}